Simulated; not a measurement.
{"formula": "Mn5GaSe8", "space_group": "F-43m", "property": "magnetic moments under pressure", "method": {"name": "r²SCAN, from cells of slightly less and more volume with the shape and atoms relaxed, at 0 K", "program": "dft", "known_error": "In our tests of r²SCAN on three strongly magnetic metals, the net moment's fall with pressure was within 12% of the measured one in two of them, but three times too small in YFe₂, and in 29 crystals whose d ln m/d ln V was 1 or more, another meta-GGA found no magnetic order in half, and typically differed by a factor of two in the rest."}, "notes": ["r²SCAN can give V, Cr or Mn moments that are too large, or that the real metal lacks, and may then make it far too soft. In one test, on ten metals in which a third or more of the atoms were of those elements and had at least 1 μB, three bulk moduli were 24 to 43% below the measured ones, and the rest within 18%.", "The remaining notes are on the crystal's structure and ground state.", "Without a U, r²SCAN can turn an insulating sulfide or selenide with moments into a metal, as r²SCAN did GaV₄S₈ in our tests, though most such metals had no gap in HSE06 either.", "r²SCAN can give a metal moments that are too large, or that the real one lacks, and can choose the wrong order.", "r²SCAN's large moments on Mn made several metals' volumes over 5% too large in our tests."], "caution": "The crystal's structure or ground state is in some doubt; see the notes after the results.", "values": {"log_moment_slope_with_log_volume": 0.42, "hydrostatic_bulk_modulus_GPa": 63.9}, "structure": {"cell": {"a": 10.745}, "sites": [["Mn", "4a", 0, 0, 0], ["Mn", "16e", 0.6279, 0.6279, 0.6279], ["Ga", "4c", 0.25, 0.25, 0.25], ["Se", "16e", 0.3824, 0.3824, 0.3824], ["Se", "16e", 0.8667, 0.8667, 0.8667]], "relaxed_in": "r²SCAN", "starting_structure": "a calculated one from the Alexandria database"}, "ground_state": {"method": "r²SCAN", "program": "dft", "energy_above_hull_meV_per_atom": 32, "magnetic_order": "ferrimagnetic"}, "notes_on_the_results": {"notes": ["With 2% less and more volume (steps of 0.02 in ln V), and the shape and atoms relaxed, in the same magnetic order, the pressure changes by +1.33 and −1.22 GPa, which is a bulk modulus of 63.9 GPa.", "The integral of the spin density's size, which is 1.62 μB per atom, changes by −0.85% when squeezed and by +0.84% when stretched, so d ln m/d ln V is 0.42. The net moment doesn't change.", "The remaining notes are on the crystal's structure and ground state.", "The Mn ions lie on a symmetry axis and, by a rough count from the net moment, may have their d level partly filled, and no run started from a Jahn–Teller distortion that alternates from ion to ion. So r²SCAN could have missed a gap that needs such a distortion, or an order of the orbitals or charges."]}, "run_times": {"this_property": ["r²SCAN relaxation in a fixed cell, 3 runs (14 atoms, 7×7×7 k-mesh, spin-polarised): from 30 s (2 steps) to 68 s (3 steps) on 16 vCPUs (AMD EPYC), summing to 2.3 min."]}}